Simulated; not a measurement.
{"formula": "Ag2SbS3", "space_group": "Immm", "property": "electric field gradients and quadrupole couplings", "method": {"name": "r²SCAN", "program": "dft", "known_error": "In our tests on 74 crystals, 83 quadrupole couplings of various elements lay typically 10% from the measured ones, and within 25% four times in five, though small ones can be far off."}, "notes": ["The gradients are for atoms at rest. Vzz is the tensor's principal value of largest size. A coupling is the size of eQVzz/h, for the isotope's tabulated quadrupole moment Q (Stone, IAEA, INDC(NDS)-0833, 2021). A site's number counts its element's sites in the structure's order.", "Spin–orbit coupling is left out, which can move the gradients at and beside Sb. In our tests it moved some heavy elements' by next to nothing, and Bi's in Bi₂Se₃ by over half."], "caution": "Some of these results are doubtful; see the notes after them.", "values": {"sites": {"Ag": {"Vzz_1e21_V_per_m2": -0.97, "asymmetry": 0.02}, "Sb": {"Vzz_1e21_V_per_m2": -0.95, "asymmetry": 0.75, "Vzz_axis": "along a", "isotope": "121Sb", "quadrupole_coupling_size_MHz": 12.5, "highest_NQR_line_MHz": 3.45}, "S1": {"Vzz_1e21_V_per_m2": 12.4, "asymmetry": 0.19, "isotope": "33S", "quadrupole_coupling_size_MHz": 20.9, "highest_NQR_line_MHz": 10.5}, "S2": {"Vzz_1e21_V_per_m2": -3.18, "asymmetry": 0.49, "isotope": "33S", "quadrupole_coupling_size_MHz": 5.33, "highest_NQR_line_MHz": 2.77}}}, "structure": {"cell": {"a": 3.863, "b": 5.294, "c": 11.687}, "sites": [["Ag", "4i", 0, 0, 0.3343], ["Sb", "2a", 0, 0, 0], ["S", "2d", 0.5, 0, 0.5], ["S", "4j", 0.5, 0, 0.1626]], "relaxed_in": "r²SCAN", "starting_structure": "a calculated one from the Alexandria database"}, "ground_state": {"method": "r²SCAN", "program": "dft", "energy_above_hull_meV_per_atom": 46, "magnetic_order": "none"}, "notes_on_the_results": {"notes": ["By Löwdin's projections, Sb's p orbital along the axis of Vzz holds 0.80 electrons, and the two across it 0.78 each on average. These counts move charge from anions to cations, so they compare only between sites with like neighbours, and to about 0.03 electron. In our tests an imbalance of under 0.2 electron followed the gradient poorly.", "At Ag, S1 and S2, a coarser mesh of k-points may change the gradient by up to a quarter, or by 0.04 × 10²¹ V/m² where it is small."]}, "run_times": {"this_property": ["r²SCAN single point with electric field gradients (6 atoms, 3,087 k-points): 15 s on 16 vCPUs (Intel Xeon).", "r²SCAN single point with electric field gradients (6 atoms, 1,536 k-points): 22 s on 4 vCPUs (Intel Xeon).", "r²SCAN single point (6 atoms, 960 k-points): 62 s on 4 vCPUs (Intel Xeon).", "Together these used 9.6 vCPU-minutes."]}}